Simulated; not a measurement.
{"formula": "CaO2", "space_group": "I4/mmm", "property": "pair of antisites", "of": {"defect": "Ca and O on each other's sites", "charge": 0}, "method": {"name": "r²SCAN supercell, relaxed in a fixed cell", "program": "dft", "known_error": "It wasn't checked against measurement; in our tests larger cells changed it by up to 0.52 eV, and may change it by more where the two atoms aren't neighbours or leave their sites."}, "notes": ["DFT relaxed at least one pair, and any others may have been relaxed only by a learned potential (PET-OMat).", "Only the neutral defect was calculated, though in a crystal with a gap a charged one may cost less.", "The remaining notes are on the crystal's structure and ground state.", "A real form can lie above another if it is made at high pressure or temperature. DFT can also misrank two forms, as r²SCAN puts rutile above anatase, and hcp Co above bcc.", "The gap in r²SCAN is typically 20 to 30% too narrow, by our tests."], "caution": "Some of these results are doubtful; see the notes after them.", "structure": {"cell": {"a": 3.268, "c": 6.735}, "sites": [["Ca", "2a", 0, 0, 0], ["O", "4e", 0, 0, 0.389]], "relaxed_in": "r²SCAN", "starting_structure": "a calculated one from the Materials Project"}, "values": {"energy_to_exchange_two_nearby_atoms_eV": null}, "ground_state": {"method": "r²SCAN", "program": "dft", "energy_above_hull_meV_per_atom": 80, "magnetic_order": "none"}, "notes_on_the_results": {"notes": ["Another defect let the crystal relax to a form that is 7 meV per atom lower, so the crystal is unstable at 0 K, and these numbers are for the undistorted form.", "Its energy isn't settled. No pair that was calculated stays exchanged: on relaxing, an atom goes back to its own site, or to another site of its element, or a like atom takes the site that it left.", "The remaining notes are on the crystal's structure and ground state.", "The crystal lies 80 meV per atom above another structure of this formula, one from OQMD in space group C2/c."]}, "run_times": {"this_property": ["The learned potential PET-OMat, relaxations of a supercell with an antisite pair, 2 runs (75 atoms, 2 defect positions): 72 to 95 s each on 16 vCPUs (AMD EPYC).", "r²SCAN relaxation in a fixed cell, 4 runs (75 atoms, 8 k-points): from 2.1 min (27 steps) to 5.7 min (34 steps) on 16 vCPUs (Intel Xeon), summing to 16 min.", "r²SCAN single point, 8 runs (75 atoms, 8 k-points, spin-polarised): 41 to 95 s each on 16 vCPUs (Intel Xeon), summing to 8.3 min.", "r²SCAN single point, 2 runs (3 atoms): 5 s (200 k-points) and 15 s (675 k-points) on 4 vCPUs (Intel Xeon).", "Together these used 7.2 vCPU-hours.", "Its runs, timed or not, include those on the perfect crystal."]}}